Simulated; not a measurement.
{"step": "SiH2I2* → SiHI2* + H*", "covered_by": "F*, 16 in the cell, or 10.1 a nm²", "face": "PtSi(011)", "about": "Part of a network of reactions for the thermal atomic layer deposition of PtSi on itself. The slab was cut from the crystal at rev-vdW-DF2's lattice (a = 5.657, b = 3.626, c = 5.967 Å), and is 8.2 Å thick, with its lowest 50% of atoms held and Si outermost. In rev-vdW-DF2 it had the lowest surface energy of 37 endings of 9 low-index faces that aren't polar, each in its smallest cell, at chemical potentials midway between those of the film's equilibria with its two neighbouring solids. In rev-vdW-DF2's tests of this slab with Cl, CO and an adatom, a finer k-mesh than the energies' moved an energy of adsorption by up to 0.02 eV (1.4%), and more held layers by 0.11 eV (9.7%), where the percentages are of those energies' mean size.", "method": "Plane-wave PAW DFT in our DFT code. rev-vdW-DF2 made the structures and vibrations, from starts that learned potentials proposed, and r²SCAN+rVV10, optB88-vdW and RPBE are single points on those structures. optB88-vdW is close kin to rev-vdW-DF2, so their agreement shows little. RPBE has no dispersion, so it binds large fragments too weakly, to the slab and to each other. A star marks what is adsorbed. Energies are electronic, with no zero-point energy unless they say so. PET-MAD ran with D3 dispersion. The slab is Pt48Si48, with its lowest 48 atoms held, in a cell of 1.58 nm² by 25 Å, with a dipole correction. Its k-mesh is 2×2 shifted for structures and 2×2 shifted for energies, which are extrapolated from a Gaussian smearing of 0.2 eV. Each energy had a search for lower electronic states. rev-vdW-DF2's also tested for a magnet, and the other methods have spin only where it found one. In a bond or a structure the slab's atoms are marked (s) and the layer's (l), and z is from the slab's highest atom under the layer alone. Atoms count as bonded within 1.22 times the sum of their covalent radii plus 0.1 Å, and hollows of different stacking aren't told apart. Wavenumbers are with the slab held still, so by the reduced mass the stretch of a bond to one of its atoms is too low, by up to about half where that atom is much the lighter. The layer is held still too, so the stretch of a heavy atom's bond to one of its light atoms can be several times too low. The layer's copies are spectators, and whatever the equation names is added to them. Every structure has that same count, which stay whole on the slab but are arranged anew, and its energy is taken against the layer alone, as its own search arranged it, which needn't be the lowest way. What is added can squeeze the spectators into the rest of a small cell, which can cost more than on a wide face at this coverage. Only a metal atom that is added, bare or in a complex, may bond to spectators, and not if one of its ligands is their like. Any other bond to one counts as another species, and so as another step. Whether such a layer would form, or last at a process's temperature, isn't tested here. Each reactant and product is at its lowest found, in a cell of its own with the whole layer. But SiH2I2* was sought by landing the free molecule, so a lower form may lie behind a barrier. A path may pass through such a form, and the values still count from the given one.", "the_layer_alone_in_rev-vdW-DF2": {"copies_by_their_bonds": {"F to 1 Si": 16}, "it_rebuilds_the_face": "It moves atoms of the slab by up to about 1.5 Å."}, "search": "The learned potential PET-MAD began 18 scans and 40 guesses with the bonds half made, tried tops in 96 further arrangements of the spectators, and refined the lowest. DFT tried 2 of its lowest paths, and a lower one may exist. Moves between sites, of the spectators too, are taken to be faster than the step.", "known_errors": ["Against 15 barriers of small molecules on Ru, Rh, Ir and NiAl, derived from measurements (three are those of functionals that match molecular beams, one of them RPBE), the mean absolute error was 0.41 eV (46% of the mean size) in rev-vdW-DF2, 0.50 (55%) in r²SCAN+rVV10, 0.35 (39%) in optB88-vdW and 0.16 (18%) in RPBE. On average rev-vdW-DF2 put the 7 from the gas 0.56 eV (77%) too low, the 5 splittings on the surface 0.29 eV (31%) too low and the 3 recombinations 0.28 eV (22%) too high. In rev-vdW-DF2, 29 differences between them of over 0.2 eV (0.87 on average) were 58% off, and 86% had the right sign. So rev-vdW-DF2 missed our pass mark (0.2 eV and 25%, with differences under 50% off and 85% right in sign). RPBE met it. Trends between faces are barely tested. No measured case had a halogen, a precursor or a large ligand, or was on Mo or a silicide.", "That check is of clean faces. Among spectators only two values were checked, water's binding among O on Ru and CO's barrier to burning among O on Rh (with 0.44 of a layer, against the measured 0.5), and the mean absolute error was 0.18 eV (20% of the mean size) in rev-vdW-DF2, 0.33 (37%) in r²SCAN+rVV10, 0.18 (21%) in optB88-vdW and 0.27 (30%) in RPBE. These are too few for a pass.", "A lower arrangement may exist. A fragment that is no step's reactant has seldom had such a start.", "Of 161 random states and tops on covered faces, a search twice as long from another seed found one lower by over 0.1 eV for 29 (18%), by 1.12 eV at most, and only a higher one for 25. It found one for 1 of the 2 that had none.", "In 14 random cases with no spin in the narrower cells, VASP's r²SCAN+rVV10 gave the saddles' heights over their two ends within 0.008 eV of this program's on average (1.0% of their mean size), and 0.04 eV at worst."], "outcome": "The top is a saddle that was converged on DFT's forces, with a negative curvature along its mode. DFT relaxations from its two sides gave the structures before and after it. Those could stop at 0.05 eV/Å, so either may be a shelf and no true minimum.", "top_above_the_reactants_eV": {"covered": {"r²SCAN+rVV10": 0.22, "optB88-vdW": 0.33, "RPBE": 1.09}, "clean": {"rev-vdW-DF2": 0.34, "r²SCAN+rVV10": 0.34, "optB88-vdW": 0.46, "RPBE": 0.47}}, "top_above_the_free_molecule_eV": {"covered": {"r²SCAN+rVV10": -0.25, "optB88-vdW": -0.24, "RPBE": 1.34, "signs": "differ, but only by RPBE's"}, "clean": {"rev-vdW-DF2": -0.24, "r²SCAN+rVV10": -0.3, "optB88-vdW": -0.21, "RPBE": 0.76}}, "top_above_the_products_eV": {"clean": {"rev-vdW-DF2": 1.71, "r²SCAN+rVV10": 1.97, "optB88-vdW": 1.78, "RPBE": 1.98}}, "reaction_energy_eV": {"clean": {"rev-vdW-DF2": -1.37, "r²SCAN+rVV10": -1.63, "optB88-vdW": -1.33, "RPBE": -1.51}}, "rise_of_the_top_from_the_clean_face_eV": {"r²SCAN+rVV10": 0.05, "optB88-vdW": -0.03, "RPBE": 0.58, "signs": "too near zero to tell"}, "rates": {"about": "By transition-state theory, at kT/h over the highest in free energy of the top and the two sides, with no tunnelling, diffusion or count of equivalent paths. Where two fragments meet, a constant is per site, and is to be multiplied by both coverages. The adsorbate's atoms vibrate harmonically on a rigid slab, with imaginary modes and those under 50 cm⁻¹ raised to that, which understates the entropy of what is loosely bound. They leave out the layer's own vibrations and the entropy of its arrangements.", "°C": [200, 300, 400], "forward": {"rev-vdW-DF2_zero_point_change_to_the_top_eV": -0.03, "rev-vdW-DF2_prefactor_over_the_top_at_300_°C_per_s": "4.9e+11", "log10_rate_constant_per_s": {"rev-vdW-DF2": [8.8, 9.3, 9.6], "r²SCAN+rVV10": [9.6, 10.0, 10.2], "optB88-vdW": [8.5, 9.0, 9.4], "RPBE": [0.4, 2.4, 3.7], "range": [9.2, 7.6, 6.5], "range_without_RPBE": [1.1, 1.0, 0.8]}}, "from_the_gas": {"about": "Of an ideal gas that is trapped at every collision, and then either leaves or takes this step, on 15 sites a nm². It assumes a free way to where the path begins, which may be a ready hole in the layer, so the real chance may be orders of magnitude lower.", "collisions_per_site_and_s_at_10_Pa": [4800.0, 4400.0, 4000.0], "log10_chance_per_collision_if_the_way_in_is_free": {"rev-vdW-DF2": [-4.5, -4.5, -4.5], "r²SCAN+rVV10": [-2.9, -3.2, -3.4], "optB88-vdW": [-3.0, -3.3, -3.5], "RPBE": [-19.8, -17.2, -15.3], "range": [16.9, 14.0, 11.9], "range_without_RPBE": [1.6, 1.3, 1.1]}}}, "in_rev-vdW-DF2": {"apart": {"SiH2I2*": "it lies clear of the slab", "H*": "H to 1 Pt", "SiHI2*": "Si to 1 Si"}, "along_the_path": {"before": {"eV_against_the_top_on_the_structures_mesh": -0.29, "parting_Si2–H4_Å": 1.57, "bonded": "H to 1 Pt"}, "top": {"eV_against_the_top_on_the_structures_mesh": 0.0, "parting_Si2–H4_Å": 1.7, "bonded": "Si to 1 Pt; H to 1 Pt"}, "after": {"eV_against_the_top_on_the_structures_mesh": -0.3, "parting_Si2–H4_Å": 2.62, "bonded": "I to 1 Pt; Si to 1 Pt; H to 2 Pt"}}, "at_the_top": {"bonds_to_the_slab_Å": {"Si2–Pt(s)": [2.68], "H4–Pt(s)": [1.71]}, "own_bonds_Å": {"I1–Si2": 2.49, "Si2–H3": 1.47, "Si2–H4": 1.7, "Si2–I5": 2.45}, "bader_charge_e": 0.39, "bader_charges_e": {"I1": -0.24, "Si2": 1.98, "H3": -0.58, "H4": -0.37, "I5": -0.39}, "work_function_eV": {"the_layer_alone": 6.68, "with_it": 6.09}, "wavenumbers_cm-1": "40i 21 34 65 74 91 171 287 350 359 655 681 1053 1612 2270", "to_the_nearest_spectators_Å": ["H3–F(l) 2.19", "H4–F(l) 2.37", "I1–F(l) 3.06"], "structure_Å": "I1 0.00 0.00 1.39; Si2 -1.55 -1.89 0.93; H3 -0.76 -3.12 0.75; H4 -3.01 -2.00 0.06; I5 -2.89 -2.12 2.97; Pt(s) -2.59 -1.43 -1.49; F(l) -0.30 -5.26 0.77; F(l) -5.21 -1.15 0.30; F(l) 1.94 -2.27 0.72"}}, "notes": ["SiH2I2* is bound differently on the clean face (I to 1 Si), so the two faces' values are of unlike states.", "The two faces' tops are bound in unlike ways, so their difference includes a change of path.", "In RPBE the reactant lies above the free molecule at this structure, so barriers and rates from that state mean little there."], "doubts": ["The barrier to getting through the layer from the gas has no estimate here, and may be what limits this step.", "Some of these results are doubtful; see the notes after them."], "notes_on_the_results": {"doubts": ["SiH2I2*, with the layer, moves an atom of the slab by about 2.02 Å, so it doesn't simply lie on the face as that was cut.", "In rev-vdW-DF2 1 of 2 starts of SiH2I2* didn't stay as they were. The lowest of those moved an atom of the surface by 2.1 Å, 0.66 eV below the given state, which may be short-lived.", "On PET-MAD 17 of 112 starts of SiH2I2* broke up, so it may split where it reaches the slab, as most of those starts put it in a ready hole in the layer. Its state is only the lowest that stayed whole.", "H*, with the layer, moves an atom of the slab by about 2.04 Å, so it doesn't simply lie on the face as that was cut.", "SiHI2*, with the layer, moves an atom of the slab by about 2.03 Å, so it doesn't simply lie on the face as that was cut.", "In rev-vdW-DF2 1 of 3 starts of SiHI2* didn't stay as they were. The lowest of those moved an atom of the surface by 2.1 Å, 0.42 eV below the given state, which may be short-lived.", "The top, with the layer, moves an atom of the slab by about 2.0 Å, so it doesn't simply lie on the face as that was cut."]}, "run_times": ["a search for a fragment's layers with the learned potential PET-MAD (120 atoms): 4,439 s on 16 vCPUs (AMD EPYC).", "anneals by molecular dynamics, and relaxations with a learned potential, and not DFT (112 atoms): 102 s on one shared H100.", "relaxations with a learned potential, and not DFT (112 atoms): 2 s on one shared H100.", "rev-vdW-DF2 relaxation of a slab in our DFT code, 5 runs (112 atoms): 104 to 191 s each on 16 vCPUs (AMD EPYC, Intel Xeon).", "rev-vdW-DF2 single point on a slab in our DFT code, with a search for lower electronic states, 5 runs (112 to 117 atoms): 41 to 430 s each on 16 vCPUs (AMD EPYC).", "a search for a fragment's poses with the learned potential PET-MAD (101 atoms): 768 s on 16 vCPUs (AMD EPYC).", "a search for a step's saddles with the learned potential PET-MAD, 2 runs (101 to 117 atoms): 1,812 to 3,067 s each on 16 vCPUs (AMD EPYC).", "a search for a fragment's poses among spectators with the learned potential PET-MAD (117 atoms): 1,453 s on 16 vCPUs (Intel Xeon).", "rev-vdW-DF2 search for a saddle and its ends in our DFT code, with the learned potential PET-MAD choosing the steps (117 atoms): 745 s on 16 vCPUs (AMD EPYC).", "r²SCAN+rVV10 single point on a slab in our DFT code, with a search for lower electronic states, 3 runs (112 to 117 atoms): 251 to 410 s each on 16 vCPUs (AMD EPYC, Intel Xeon).", "optB88-vdW single point on a slab in our DFT code, with a search for lower electronic states, 3 runs (112 to 117 atoms): 52 to 160 s each on 16 vCPUs (AMD EPYC, Intel Xeon).", "RPBE single point on a slab in our DFT code, with a search for lower electronic states, 3 runs (112 to 117 atoms): 33 to 61 s each on 16 vCPUs (AMD EPYC).", "rev-vdW-DF2 force constants of an adsorbate by finite differences in our DFT code (117 atoms): 1,106 s on 16 vCPUs (Intel Xeon)."]}